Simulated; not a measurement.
{"formula": "TlSrMnBr6", "space_group": "P-3", "property": "magnetic ground state among collinear orders", "method": {"name": "r²SCAN+U+rVV10 (U = 1.7 eV on Mn)", "program": "dft", "known_error": "On oxides and halides with a U in our tests, it told rightly whether a magnet has a net moment or is an antiferromagnet in 158 of 184, missed measured ordered moments by 0.3 μB on average, and gave an order to 10 of 11 that really have none. Its competing phases and elements may have used any of our builds. Put on one zero, their energies agreed within 0.13 meV per atom in nine of ten, but about one magnetic run in fifty ended in another state."}, "notes": ["The moments are spins alone, and a site's is that within a sphere whose radius is about 0.4 of its atom's shortest bond.", "The values with spin–orbit coupling rest on a further run, with no atom moved and the spins started along c. All the others leave it out.", "In our tests on five chlorides and bromides, the gap in r²SCAN with a U was up to 1.5 eV too narrow."], "caution": "Some of these results are doubtful; see the notes after them.", "values": {"magnetic_order": "antiferromagnetic", "kind_of_order_is_decided_in_this_method": true, "net_moment_μB_per_formula_unit": 0.0, "site_moments_μB": {"Mn": [4.44, -4.44]}, "with_spin_orbit": {"sizes_of_spin_moments_μB": {"Mn": 4.44}}, "without_it_on_the_same_k_points": {"sizes_of_spin_moments_μB": {"Mn": 4.44}}, "list_of_orders_from_another_structure_or_filling": [{"order": "parallel spins", "energy_meV_per_magnetic_atom": 0}, {"order": "spins opposed in none of the Mn–Mn pairs at 7.28 Å and half at 7.61 Å", "energy_meV_per_magnetic_atom": 34}, {"order": "spins opposed in 2/3 of the Mn–Mn pairs at 7.28 Å and 2/3 at 7.61 Å", "energy_meV_per_magnetic_atom": 39}, {"order": "the ground state's order (spins opposed in none of the Mn–Mn pairs at 7.28 Å and all at 7.61 Å)", "energy_meV_per_magnetic_atom": 45}]}, "structure": {"cell": {"a": 7.315, "c": 12.731}, "sites": [["Tl", "1a", 0, 0, 0], ["Tl", "1b", 0, 0, 0.5], ["Sr", "2d", "1/3", "2/3", 0.2172], ["Mn", "2d", "1/3", "2/3", 0.7348], ["Br", "6g", 0.01, 0.383, 0.6384], ["Br", "6g", 0.0599, 0.7091, 0.8831]], "relaxed_in": "r²SCAN+U+rVV10 (U = 1.7 eV on Mn)", "starting_structure": "a calculated one from the Alexandria database"}, "ground_state": {"method": "r²SCAN+U+rVV10", "program": "dft", "energy_above_hull_meV_per_atom": 85}, "notes_on_the_results": {"notes": ["By their coarse meshes of k-points, the list's energies can be several meV off.", "The runs in the list of orders had another structure, spin state or filling of the orbitals than the ground state, so their energies don't measure the coupling of its spins.", "The crystal's relaxation began in space group P-31c with 18 atoms in the primitive cell, and didn't keep that symmetry.", "Spins are opposed in 1/3 of the Mn–Mn pairs at 7.32 Å and in all at 7.97 Å. The spins form alternating (001) layers, 6.0 to 6.8 Å apart. With its spins parallel, the net moment is 5.00 μB per formula unit, which counts the spin outside the spheres too.", "This is the lowest state found from six collinear starts. The list's distances and energies, per Mn, are from rougher runs with fewer k-points, on the structure to which parallel spins first relaxed. With the two compared states relaxed and with the full k-points, this state lies 11.5 meV per Mn below parallel spins. The list leaves out further states, from +53 up.", "This order ends lower than in the list, after a relaxation that shifts atoms by up to 0.42 Å.", "Parallel spins gain 68 meV per Mn by a distortion that changes the crystal's symmetry, to which an opposed order led, and the comparison allows for that."]}}